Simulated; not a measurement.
{"formula": "VCrRuAl", "space_group": "F-43m", "property": "Mössbauer parameters", "of": {"nucleus": "99Ru"}, "method": {"name": "r²SCAN", "program": "dft", "known_error": "In our tests its isomer shifts missed 11 measured ones by 0.06 mm/s on average, of a range of 1.9."}, "notes": ["The parameters are for atoms at rest. Velocities are for the γ ray of 89.4 keV.", "The hyperfine field rests on the calculated magnetic order, leaves out its orbital and dipolar parts, which can be as large, and isn't given as a value. In our tests on two oxides, with parallel spins, it was 0.9 and 2.9 times the measured one.", "The isomer shift is against Ru metal, from the density at the nucleus by a straight line that is fitted to the measured shifts of 11 sites. Four of those are complex ions, which we calculated in salts of our own choice.", "The remaining notes are on the crystal's structure and ground state.", "r²SCAN puts the magnetic metals Cr, Fe and Co too low in energy beside many of their compounds, so one that has been made can seem unstable, most of all where that element is among its competing phases.", "r²SCAN can give a metal moments that are too large, or that the real one lacks, and can choose the wrong order."], "structure": {"cell": {"a": 5.993}, "sites": [["V", "4a", 0, 0, 0], ["Cr", "4c", 0.25, 0.25, 0.25], ["Ru", "4d", 0.75, 0.75, 0.75], ["Al", "4b", 0.5, 0.5, 0.5]], "relaxed_in": "r²SCAN", "starting_structure": "a calculated one from the Open Quantum Materials Database"}, "values": {"sites": {"Ru": {"isomer_shift_mm_per_s": -0.11, "quadrupole_coupling_mm_per_s": 0, "contact_hyperfine_field_T": null}}}, "ground_state": {"method": "r²SCAN", "program": "dft", "energy_above_hull_meV_per_atom": 34, "magnetic_order": "ferrimagnetic"}, "notes_on_the_results": {"notes": ["At Ru the calculation gives a contact hyperfine field of −21.2 T, counted as positive along the crystal's net spin moment.", "By Löwdin's projections, Ru's d orbitals hold 7.46 electrons. These counts move charge from anions to cations, so they compare only between sites with like neighbours, and to about 0.03 electron."]}, "run_times": {"this_property": ["r²SCAN single point with electric field gradients (4 atoms, 26×26×26 k-mesh, spin-polarised): 46 s on 16 vCPUs (AMD EPYC).", "r²SCAN single point with electric field gradients (4 atoms, 19×19×19 k-mesh, spin-polarised): 72 s on 4 vCPUs (AMD EPYC).", "r²SCAN single point (4 atoms, 16×16×16 k-mesh, spin-polarised): 53 s on 4 vCPUs (AMD EPYC).", "Together these used 21 vCPU-minutes."]}}